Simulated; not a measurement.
{"formula": "Li2AgSn", "space_group": "F-43m", "property": "Bader charges", "method": {"name": "r²SCAN, with Bader's analysis of the density", "program": "our DFT code", "known_error": "In our tests on over 100 crystals, our DFT code's and VASP's mean charges of an element differed by 0.01 e in the median, and by about 0.3 e at most, in perchlorates, where our DFT code's match a calculation with all the electrons."}, "notes": ["A Bader charge is not an oxidation state: in a salt it's usually smaller, and in an alloy it also counts how the atoms share the space.", "Our own script averages the atoms' charges, and gives any maximum of the density on a bond between two like atoms of a non-metal or metalloid to those atoms.", "Electrons between the atoms, as in an electride, count as an atom's unless the density has a maximum there.", "The values leave out spin–orbit coupling."], "structure": {"cell": {"a": 6.543}, "sites": [["Li", "4a", 0, 0, 0], ["Li", "4c", 0.25, 0.25, 0.25], ["Ag", "4b", 0.5, 0.5, 0.5], ["Sn", "4d", 0.75, 0.75, 0.75]], "relaxed_in": "r²SCAN", "starting_structure": "a measured one from the Crystallography Open Database"}, "values": {"mean_charges_e": {"Li": 0.86, "Ag": -0.89, "Sn": -0.83}, "mean_basin_volumes_Å3": {"Li": 3.8, "Ag": 27.9, "Sn": 34.5}}, "ground_state": {"method": "r²SCAN", "program": "our DFT code", "energy_above_hull_meV_per_atom": 0, "magnetic_order": "none"}, "run_times": {"this_property": ["Our DFT code, r²SCAN single point with Bader charges (4 atoms, 15×15×15 k-mesh): 9 s on 4 vCPUs (AMD EPYC)."]}}